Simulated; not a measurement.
{"formula": "Zr6PdP2", "space_group": "P-62m", "property": "Bader charges", "method": {"name": "r²SCAN, with Bader's analysis of the density", "program": "our DFT code", "known_error": "In our tests on over 100 crystals, our DFT code's and VASP's mean charges of an element differed by 0.01 e in the median, and by about 0.3 e at most, in perchlorates, where our DFT code's match a calculation with all the electrons."}, "notes": ["Sites are numbered by element in the order of the structure's list, and are given only where an element's atoms differ by 0.05 e or more.", "A Bader charge is not an oxidation state: in a salt it's usually smaller, and in an alloy it also counts how the atoms share the space.", "Our own script averages the atoms' charges, and gives any maximum of the density on a bond between two like atoms of a non-metal or metalloid to those atoms.", "Electrons between the atoms, as in an electride, count as an atom's unless the density has a maximum there."], "values": {"mean_charges_e": {"Zr": 1.02, "Pd": -2.18, "P": -1.97}, "charges_of_unlike_sites_e": {"Zr1": 0.97, "Zr2": 1.07}, "mean_basin_volumes_Å3": {"Zr": 17.0, "Pd": 24.1, "P": 23.9}}, "structure": {"cell": {"a": 7.417, "c": 3.654}, "sites": [["Zr", "3f", 0.4172, 0, 0], ["Zr", "3g", 0.7377, 0, 0.5], ["Pd", "1a", 0, 0, 0], ["P", "2d", "1/3", "2/3", 0.5]], "relaxed_in": "r²SCAN", "starting_structure": "a calculated one from the Alexandria database"}, "ground_state": {"method": "r²SCAN", "program": "our DFT code", "energy_above_hull_meV_per_atom": 87, "magnetic_order": "none"}, "run_times": {"this_property": ["Our DFT code, r²SCAN single point with Bader charges (9 atoms, 686 k-points): 42 s on 4 vCPUs (Intel Xeon)."]}}